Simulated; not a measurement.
{"reaction": "[Y(C₄H₅O₆)(H₂O)₆]²⁺ ⇌ [Y(C₄H₄O₆)(H₂O)₅]⁺ + H₂O + H⁺", "what": "Loss of a proton from Y(III) with 1 × L-tartrate, at a net charge of +2", "ligand": {"name": "L-tartrate", "as_a_neutral_molecule": "C₄H₆O₆", "SMILES_without_its_movable_protons,_and_with_its_donors_numbered": "[O-:2]C(=[O:3])[C@H]([O-:1])[C@@H]([O-:6])C([O-:4])=[O:5]"}, "about": "An equilibrium in water at 25 °C and infinite dilution, of the sort that decides what wet etches, cleans and polishes dissolve and keep in solution. A complex here has one central atom, and is given in its lowest form found, with whatever number of bound waters that has. Ions and ligands are crossed to fill series, so many of these species would really precipitate, polymerise or react further, or form too slowly to be seen, and none of that is considered.", "series": ["Loss of a proton from M(III) with 1 × L-tartrate, at a net charge of +2", "Loss of a proton from Y(III) with 1 × L, at a net charge of +2", "Loss of a proton from Y(III) with n × L-tartrate, at a net charge of +4 − 2n", "Loss of a proton from Y(III) with 1 × L-tartrate, at a net charge of q"], "method": {"solvent": "There are two models of the water, both inside a continuum. The fuller one gives each solute 12 explicit outer waters, beyond any that are bound to its centre. The other has no outer waters. The continuum has no hydrogen bonds, and hydrates small or highly charged ions too weakly, so without outer waters a reaction that neutralises charge is often too favourable by many powers of ten.", "structures": "The learned potential OrbMol-v2, with a cheap continuum and corrections from DFT, searched the number of bound waters, the donors, the protons' places, the shape and the conformation. The lowest forms were then relaxed in B3LYP-D4 by PySCF, in C-PCM water with SMD's radii, with def2-SVP on H to F, def2-TZVP on heavier atoms (less the main groups' f functions), and diffuse functions on N, chalcogens and halogens. They were ranked by their free energy in ωB97M-V, the main method, less 8 kJ/mol for each bound water, which is our estimate of its gain from outer waters. The lowest was given outer waters, as were any close second and any likely form with one or two more bound waters, which may last only among outer ones. The lowest of those was then taken, by that method and the potential's vibrations, or by DFT's own where those were in doubt. It's used in every method. The model with no outer waters uses the form from which that cluster was begun, which needn't be its own lowest. Except under its clusters, a species is described below as it is with no outer waters.", "outer_waters": "The learned potential searched about 250 arrangements of the outer waters on that form, and B3LYP-D4 relaxed the whole of the likeliest cluster in which the solute keeps its protons and ligands. Its vibrations are from one-sided differences of DFT's forces, less the potential's estimate of their anharmonic error. A solute X has the chemical potential of X(H₂O)₁₂, less that of (H₂O)₁₂ at a twelfth of the liquid's concentration. One minimum so stands for the liquid's many arrangements. Bound waters may come off as it relaxes, which leaves more than 12 outer ones, and those further ones are subtracted at water's own chemical potential. The solute's conformation isn't searched again among the waters, so it may keep an inner hydrogen bond that they would really open. A free ligand, or an ion with only water's ligands, usually has the mean of two or three independent searches. Any CCSD(T) value with outer waters is ωB97M-V's, plus what CCSD(T) changes in the reaction without them, in which each proton is for this counted as H₃O⁺ less H₂O. There is none if a species has another form among the waters.", "free_energies": "All methods share the terms for nuclear motion: a rigid rotor with B3LYP-D4's unscaled harmonic vibrations, from differences of its forces, with Grimme's free-rotor entropy for modes under about 100 cm⁻¹. Small imaginary wavenumbers, which waters' nearly free turns often give, count as real. The terms include the spin's multiplicity and the symmetry number, which for a complex and its clusters is that of its donors on the nearest ideal polyhedron, halved if it's chiral and its ligand isn't. A linear complex has the whole molecule's, if that is larger. Other forms, conformers and orbital degeneracy aren't counted. Solutes are at 1 mol/L, and water is the pure liquid.", "energies": "Final energies are single points by PySCF, in the def2-TZVPD basis with density fitting, in SMD's continuum of water at 25 °C, with SMD18's radii for Br and I and at least 2 Å for each metal. Elements past Kr have def2's scalar-relativistic core potentials, and there is no other relativity, no spin–orbit coupling and no counterpoise correction. The second continuum is C-PCM, with 1.2 times the van der Waals radii (1.32 Å for H, and at least 2.4 Å for metals) and no surface tensions. The values in a vacuum are on the same structures. There most ions with two or more negative charges don't bind their last electrons, which only the basis holds in.", "water": "With outer waters, a water molecule's chemical potential is the step from (H₂O)₁₂ to (H₂O)₁₃, by the means of about 16 searches of each. Without them, it's that of one molecule in the continuum, at 55.34 mol/L.", "protons": "With outer waters, the proton's chemical potential is calculated, as the step from (H₂O)₁₂ to H⁺(H₂O)₁₂. Without them it isn't calculated: its hydration free energy is −1112.5 kJ/mol, which Tissandier and colleagues derived from measurements (as given by Kelly, Cramer and Truhlar, J. Phys. Chem. B 111, 408).", "properties": "Charges, spins and Wiberg's bond orders are of ωB97M-V's orbitals in SMD, in intrinsic atomic orbitals that are built on the free atoms' Hartree–Fock orbitals. The frontier levels are that calculation's too, where the lowest empty one is often a diffuse state, and the dipole is about the centre of mass.", "tests": "Of 464 species that were searched again with twice the starts, 13 came out over 14 kJ/mol lower with outer waters, which is 2.5 powers of ten in a constant, and 13 as much higher. The largest fall was 25 kJ/mol. Of 925 searches of outer waters on ions that had several, 1 ended over 25 kJ/mol above their middle one, or the lower of two. Such a stray is left out, but wouldn't be noticed in a complex with a ligand, which nearly always has only one. In 189 reactions with no outer waters, ωB97M-V/def2-QZVPPD was 2.9 kJ/mol from the main method on average (4.2% of their free energies' mean size). In 189 reactions with no outer waters, ωB97M-V by Psi4 was 0.9 kJ/mol from the main method on average (1.3% of their free energies' mean size).", "runs": "The runs below include those on rival forms, whose warnings needn't apply to the forms that are used."}, "results": [{"model": "with 12 outer waters", "equation": "[Y(C₄H₅O₆)(H₂O)₆]²⁺ ⇌ [Y(C₄H₄O₆)(H₂O)₅]⁺ + H₂O + H⁺", "known_error": "Against 183 pKa values of complexes and oxoacids that were measured, or follow from measured constants, ωB97M-V's values with 12 outer waters were 1.6 powers of ten off on average (26% of their mean size), with a mean error of −0.3. The other methods' average misses were: PBE0-D3(BJ) 2.2, r²SCAN-D4 2.6, CCSD(T) 2.1 (on 81). Between like-charged cases that differ only in the ion or the ligand, the 1548 changes were off by 55% of their measured mean size, and 90% of the 1221 of a power of ten or more had the right sign. Within one oxidation state, the 563 changes were off by 80% of their measured mean size, and 85% of the 362 of a power of ten or more had the right sign. The check of ωB97M-V, whose marks were 2 powers of ten, 50% and 85%, was missed. For the 27 with this case's charges, the mean error was −0.4, with a standard deviation of 1.6. For the 9 with this ligand, the mean error was −1.7, with a standard deviation of 3.1. Too few have this ion to give an error for those.", "scatter": "Independent searches of one solute's outer waters scatter by about 6 kJ/mol, which here is a standard deviation of about 1.4 in the value.", "pKa": {"ωB97M-V": -0.5, "PBE0-D3(BJ)": -1.2, "r²SCAN-D4": -1.4}, "agreement": "The 3 methods agree in sign, and span 0.9. They share the structures and the model of the water, whose errors aren't in that spread."}, {"model": "with no outer waters", "equation": "[Y(C₄H₅O₆)(H₂O)₆]²⁺ ⇌ [Y(C₄H₄O₆)(H₂O)₅]⁺ + H₂O + H⁺", "known_error": "Against 184 pKa values of complexes and oxoacids that were measured, or follow from measured constants, ωB97M-V's values with no outer waters were 3.7 powers of ten off on average (61% of their mean size), with a mean error of −1.6. The other methods' average misses were: PBE0-D3(BJ) 3.7, r²SCAN-D4 3.6, LC-ωPBE-D3(BJ) 3.8, CCSD(T) 4.3 (on 98). Between like-charged cases that differ only in the ion or the ligand, the 1583 changes were off by 91% of their measured mean size, and 87% of the 1256 of a power of ten or more had the right sign. Within one oxidation state, the 564 changes were off by 118% of their measured mean size, and 85% of the 363 of a power of ten or more had the right sign. The check of ωB97M-V, whose marks were 2 powers of ten, 50% and 85%, was missed. For the 27 with this case's charges, the mean error was −3.1, with a standard deviation of 2.6. For the 9 with this ligand, the mean error was −3.4, with a standard deviation of 1.5. Too few have this ion to give an error for those.", "pKa": {"ωB97M-V": -2.0, "PBE0-D3(BJ)": 1.5, "r²SCAN-D4": 0.4, "LC-ωPBE-D3(BJ)": 0.8}, "agreement": "The 4 methods differ in sign, and span 3.5, or 175% of ωB97M-V's value. They share the structures and the model of the water, whose errors aren't in that spread.", "in_another_continuum": {"ωB97M-V in C-PCM": -4.0}}], "free_energy's_parts_kJ_per_mol": {"ωB97M-V energy in a vacuum": 737.7, "ωB97M-V SMD solvation": 440.7, "the protons' cited hydration": -1112.5, "B3LYP-D4 nuclear motion, with spin and symmetry": -77.5, "total with no outer waters": -11.6, "ωB97M-V change to the model with outer waters": 8.6, "total with 12 outer waters": -2.9}, "species": [{"species": "[Y(C₄H₅O₆)(H₂O)₆]²⁺", "spin": "singlet", "coordination_number": 8, "shape": "dodecahedral", "bonds_to_the_centre": [{"donor": "carboxyl O of C₄H₅O₆", "B3LYP-D4_lengths_Å": [2.314], "ωB97M-V_bond_orders": [0.39]}, {"donor": "alcohol OH of C₄H₅O₆", "B3LYP-D4_lengths_Å": [2.402], "ωB97M-V_bond_orders": [0.3]}, {"donor": "H₂O", "B3LYP-D4_lengths_Å": [2.385, 2.397, 2.398, 2.413, 2.415, 2.421], "ωB97M-V_bond_orders": [0.33, 0.32, 0.32, 0.3, 0.31, 0.3]}], "ωB97M-V_charges_e": {"Y": 1.48, "C₄H₅O₆": -0.57, "H₂O, on average": 0.18}, "the_ligands'_movable_protons_are_on": {"alcohol O, bound to the centre": 1, "alcohol O": 1, "carboxyl O": 1}, "most_positive_proton": {"on": "O", "ωB97M-V_charge_e": 0.438, "B3LYP-D4_bond_length_Å": 0.971}, "ωB97M-V_levels_eV": {"highest filled": -10.734, "lowest empty": 0.336}, "ωB97M-V_dipole_D": 30.72, "ωB97M-V_SMD_solvation_energy_kJ_per_mol": -1044.3, "B3LYP-D4_zero_point_energy_kJ_per_mol": 649.7, "symmetry_number": 1, "searched": {"relaxations by the learned potential": 264, "constitutions ranked by DFT": 32, "forms that DFT began to relax": 9}, "other_forms": [{"form": "[Y(C₄H₅O₆)(H₂O)₇]²⁺", "spin": "singlet", "shape": "dodecahedral", "donors": {"carboxyl O of C₄H₅O₆": 1, "H₂O": 7}, "the_ligands'_movable_protons_are_on": {"alcohol O": 2, "carboxyl O": 1}, "free_energy_above_it_with_no_outer_waters_kJ_per_mol": {"ωB97M-V": 20.6, "PBE0-D3(BJ)": 25.9, "r²SCAN-D4": 21.3, "LC-ωPBE-D3(BJ)": 30.3}}, {"form": "[Y(C₄H₅O₆)(H₂O)₅]²⁺", "spin": "singlet", "shape": "dodecahedral", "donors": {"carboxyl O of C₄H₅O₆": 1, "alcohol OH of C₄H₅O₆": 2, "H₂O": 5}, "the_ligands'_movable_protons_are_on": {"alcohol O, bound to the centre": 2, "carboxyl O": 1}, "free_energy_above_it_with_no_outer_waters_kJ_per_mol": {"ωB97M-V": 11.7, "PBE0-D3(BJ)": 18.6, "r²SCAN-D4": 20.4, "LC-ωPBE-D3(BJ)": 11.8}}], "B3LYP-D4_harmonic_wavenumbers_cm⁻¹": "25i 30 40 45 58 61 72 78 87 97 100 112 115 124 135 141 144 147 154 170 173 181 188 197 209 240 247 252 259 265 273 279 291 297 310 314 337 338 344 350 364 382 420 463 464 485 492 496 500 530 547 592 611 697 766 805 924 963 1015 1034 1122 1131 1212 1226 1289 1327 1361 1386 1408 1457 1512 1563 1564 1566 1568 1573 1580 1613 1756 2614 3053 3064 3657 3674 3751 3752 3753 3753 3754 3757 3828 3829 3830 3834 3836 3837", "B3LYP-D4_atoms_Å": "Y 0.000 0.000 0.000; O 2.313 -0.046 0.013; C 3.048 0.101 -1.004; O 4.260 -0.210 -1.064; C 2.398 0.699 -2.257; O 1.018 0.881 -1.989; C 2.570 -0.225 -3.501; O 1.501 -0.006 -4.390; C 3.909 0.006 -4.214; O 5.002 -0.085 -3.497; O 3.929 0.255 -5.409; H 2.863 1.680 -2.454; H 2.545 -1.279 -3.172; O -2.037 -0.560 1.133; O -0.468 2.336 0.115; O 0.198 -1.897 -1.452; O 0.465 0.813 2.226; O -1.822 0.258 -1.573; O 0.437 -1.903 1.418; H 0.073 -1.775 -2.407; H -2.069 -0.543 2.103; H -0.183 -2.650 1.379; H -1.006 2.700 0.836; H -1.712 -0.152 -2.446; H 0.884 0.164 2.815; H 1.863 0.389 -5.204; H -2.872 -0.173 0.827; H 4.795 -0.180 -2.493; H 0.540 0.909 -2.839; H 1.322 -2.293 1.324; H -0.730 2.814 -0.688; H 0.990 1.625 2.314; H -0.245 -2.730 -1.224; H -2.134 1.162 -1.745", "forms_compared_with_outer_waters": {"about": "Each is from its own search, and as DFT left it. Their free energies are by ωB97M-V and the learned potential's vibrations, and are unsure by about 10 kJ/mol. ", "forms": [{"form": "[Y(C₄H₅O₆)(H₂O)₆]²⁺", "spin": "singlet", "shape": "square antiprismatic", "donors": {"carboxyl O of C₄H₅O₆": 1, "alcohol OH of C₄H₅O₆": 1, "H₂O": 6}, "the_ligands'_movable_protons_are_on": {"alcohol O, bound to the centre": 1, "alcohol O": 1, "carboxyl O": 1}, "free_energy_kJ_per_mol": 0}, {"form": "[Y(C₄H₅O₆)(H₂O)₇]²⁺", "spin": "singlet", "shape": "square antiprismatic", "donors": {"carboxyl O of C₄H₅O₆": 1, "H₂O": 7}, "the_ligands'_movable_protons_are_on": {"alcohol O": 2, "carboxyl O": 1}, "free_energy_kJ_per_mol": 12}, {"form": "[Y(C₄H₅O₆)(H₂O)₈]²⁺", "spin": "singlet", "shape": "tricapped trigonal prismatic", "donors": {"carboxyl O of C₄H₅O₆": 1, "H₂O": 8}, "the_ligands'_movable_protons_are_on": {"alcohol O": 2, "carboxyl O": 1}, "free_energy_kJ_per_mol": 14}]}, "its_clusters_with_outer_waters": [{"hydrogen_bonds_given_to_the_outer_waters": 9, "hydrogen_bonds_taken_from_them": 4, "ωB97M-V_charge_on_them_e": 0.51, "B3LYP-D4_bonds_to_the_centre_Å": {"carboxyl O of C₄H₅O₆": [2.331], "alcohol OH of C₄H₅O₆": [2.421], "H₂O": [2.365, 2.394, 2.404, 2.406, 2.412, 2.454]}, "ωB97M-V_chemical_potential_less_that_with_no_outer_waters_kJ_per_mol": -27.5}], "the_first_cluster's_B3LYP-D4_atoms_Å": "Y 0.000 0.000 0.000; O 2.330 0.055 0.018; C 3.075 0.175 -0.983; O 4.318 -0.052 -0.966; C 2.424 0.612 -2.301; O 1.036 0.695 -2.074; C 2.744 -0.398 -3.447; O 1.745 -0.305 -4.437; C 4.117 -0.173 -4.099; O 5.166 -0.092 -3.331; O 4.199 -0.105 -5.321; H 2.821 1.605 -2.571; H 2.756 -1.421 -3.026; O -2.058 -0.381 1.183; O -0.753 2.241 -0.047; O 0.407 -2.074 -1.148; O 0.679 1.098 2.087; O -1.738 -0.111 -1.669; O 0.443 -1.721 1.605; H 0.092 -2.090 -2.086; H -2.054 -0.023 2.110; H 0.254 -1.497 2.528; H -1.255 2.577 0.741; H -1.444 -0.585 -2.478; H 1.533 0.775 2.494; H 2.185 -0.340 -5.307; H -2.838 -0.001 0.750; H 4.910 -0.093 -2.327; H 0.596 1.244 -2.785; H 1.333 -2.174 1.603; H -1.306 2.466 -0.836; H 0.775 2.060 2.010; H 0.093 -2.891 -0.733; H -2.052 0.777 -1.966; O -1.650 0.816 3.535; H -1.696 0.492 4.466; H -0.702 0.868 3.281; O -0.044 2.240 -3.943; H -0.236 1.713 -4.734; H 0.701 2.850 -4.206; O -2.129 3.138 2.126; H -3.068 3.263 1.924; H -2.098 2.369 2.741; O 2.802 -2.968 1.503; H 3.550 -2.327 1.571; H 2.946 -3.607 2.217; O 3.303 2.311 -6.586; H 3.573 1.447 -6.218; H 2.679 2.094 -7.295; O -0.514 -1.620 -3.648; H 0.264 -1.188 -4.077; H -0.855 -2.272 -4.277; O -2.194 2.485 -2.311; H -2.982 3.019 -2.567; H -1.512 2.584 -3.013; O 4.735 -1.006 1.592; H 4.725 -0.645 0.672; H 5.664 -1.164 1.818; O 2.946 0.303 3.265; H 2.762 -0.328 3.977; H 3.605 -0.150 2.687; O 2.078 3.741 -4.589; H 2.527 3.258 -5.328; H 1.890 4.625 -4.939; O -1.888 -0.051 6.132; H -1.260 0.376 6.736; H -1.728 -1.001 6.248; O -4.400 3.975 -3.015; H -4.871 4.345 -2.251; H -5.070 3.451 -3.482"}, {"species": "[Y(C₄H₄O₆)(H₂O)₅]⁺", "spin": "singlet", "coordination_number": 8, "shape": "dodecahedral", "bonds_to_the_centre": [{"donor": "carboxyl O of C₄H₄O₆", "B3LYP-D4_lengths_Å": [2.299, 2.323], "ωB97M-V_bond_orders": [0.42, 0.4]}, {"donor": "alcohol OH of C₄H₄O₆", "B3LYP-D4_lengths_Å": [2.444], "ωB97M-V_bond_orders": [0.27]}, {"donor": "H₂O", "B3LYP-D4_lengths_Å": [2.392, 2.396, 2.409, 2.428, 2.441], "ωB97M-V_bond_orders": [0.32, 0.32, 0.31, 0.3, 0.29]}], "ωB97M-V_charges_e": {"Y": 1.43, "C₄H₄O₆": -1.31, "H₂O, on average": 0.18}, "the_ligands'_movable_protons_are_on": {"alcohol O, bound to the centre": 1, "alcohol O": 1}, "most_positive_proton": {"on": "O", "ωB97M-V_charge_e": 0.436, "B3LYP-D4_bond_length_Å": 0.971}, "ωB97M-V_levels_eV": {"highest filled": -9.944, "lowest empty": 0.417}, "ωB97M-V_dipole_D": 31.46, "ωB97M-V_SMD_solvation_energy_kJ_per_mol": -572.8, "B3LYP-D4_zero_point_energy_kJ_per_mol": 556.1, "symmetry_number": 1, "searched": {"relaxations by the learned potential": 264, "constitutions ranked by DFT": 32, "forms that DFT began to relax": 9}, "other_forms": [{"form": "[Y(C₄H₄O₆)(H₂O)₄]⁺", "spin": "singlet", "shape": "capped trigonal prismatic", "donors": {"carboxyl O of C₄H₄O₆": 2, "alcohol OH of C₄H₄O₆": 1, "H₂O": 4}, "the_ligands'_movable_protons_are_on": {"alcohol O, bound to the centre": 1, "alcohol O": 1}, "free_energy_above_it_with_no_outer_waters_kJ_per_mol": {"ωB97M-V": 10.8, "PBE0-D3(BJ)": 4.7, "r²SCAN-D4": 11.7, "LC-ωPBE-D3(BJ)": 4.3}}, {"form": "[Y(C₄H₄O₆)(H₂O)₆]⁺", "spin": "singlet", "shape": "dodecahedral", "donors": {"carboxyl O of C₄H₄O₆": 1, "alcohol OH of C₄H₄O₆": 1, "H₂O": 6}, "the_ligands'_movable_protons_are_on": {"alcohol O, bound to the centre": 1, "alcohol O": 1}, "free_energy_above_it_with_no_outer_waters_kJ_per_mol": {"ωB97M-V": 29.1, "PBE0-D3(BJ)": 24.7, "r²SCAN-D4": 22.9, "LC-ωPBE-D3(BJ)": 30.8}}], "B3LYP-D4_harmonic_wavenumbers_cm⁻¹": "6 31 60 62 73 77 86 98 108 110 123 130 137 139 146 153 162 173 183 188 212 233 235 249 252 266 274 285 288 297 299 305 314 349 361 366 389 431 444 462 466 472 485 516 556 614 646 714 767 862 878 966 1044 1076 1132 1196 1214 1308 1326 1346 1358 1448 1450 1558 1564 1565 1578 1585 1631 1650 2998 3104 3636 3750 3753 3754 3755 3757 3760 3831 3832 3836 3836 3837", "B3LYP-D4_atoms_Å": "Y 0.000 0.000 0.000; O 1.115 -1.486 -1.394; C 1.197 -2.743 -1.171; O 1.890 -3.545 -1.814; C 0.391 -3.251 0.035; O -0.688 -2.335 0.223; C 1.250 -3.335 1.323; O 2.071 -4.478 1.284; C 2.089 -2.070 1.593; O 3.267 -2.232 1.951; O 1.513 -0.940 1.454; H 0.002 -4.257 -0.178; H 0.532 -3.408 2.163; O 0.992 1.732 1.382; O -1.615 -0.071 1.763; O -1.416 1.968 -0.282; O -1.522 -0.318 -1.840; O 1.249 1.312 -1.568; H -1.248 -2.615 0.966; H 2.953 -4.181 1.581; H 0.460 2.457 1.747; H 1.487 1.358 2.130; H -1.486 -0.719 2.474; H -1.867 0.757 2.201; H -1.505 2.600 0.449; H -1.259 2.506 -1.074; H -2.425 0.030 -1.774; H -1.606 -1.219 -2.190; H 1.688 2.119 -1.258; H 1.910 0.828 -2.089", "forms_compared_with_outer_waters": {"about": "Each is from its own search, and as DFT left it. Their free energies are by ωB97M-V and the learned potential's vibrations, and are unsure by about 10 kJ/mol. ", "forms": [{"form": "[Y(C₄H₄O₆)(H₂O)₅]⁺", "spin": "singlet", "shape": "square antiprismatic", "donors": {"carboxyl O of C₄H₄O₆": 2, "alcohol OH of C₄H₄O₆": 1, "H₂O": 5}, "the_ligands'_movable_protons_are_on": {"alcohol O, bound to the centre": 1, "alcohol O": 1}, "free_energy_kJ_per_mol": 0}, {"form": "[Y(C₄H₄O₆)(H₂O)₆]⁺", "spin": "singlet", "shape": "capped square antiprismatic", "donors": {"carboxyl O of C₄H₄O₆": 2, "alcohol OH of C₄H₄O₆": 1, "H₂O": 6}, "the_ligands'_movable_protons_are_on": {"alcohol O, bound to the centre": 1, "alcohol O": 1}, "free_energy_kJ_per_mol": 6}]}, "its_clusters_with_outer_waters": [{"hydrogen_bonds_given_to_the_outer_waters": 8, "hydrogen_bonds_taken_from_them": 4, "ωB97M-V_charge_on_them_e": 0.4, "B3LYP-D4_bonds_to_the_centre_Å": {"carboxyl O of C₄H₄O₆": [2.325, 2.357], "alcohol OH of C₄H₄O₆": [2.458], "H₂O": [2.368, 2.373, 2.407, 2.43, 2.44]}, "ωB97M-V_chemical_potential_less_that_with_no_outer_waters_kJ_per_mol": -34.9}], "the_first_cluster's_B3LYP-D4_atoms_Å": "Y 0.000 0.000 0.000; O 1.094 -1.486 -1.467; C 1.444 -2.662 -1.136; O 2.067 -3.453 -1.878; C 1.096 -3.079 0.299; O -0.026 -2.340 0.753; C 2.267 -2.813 1.273; O 3.314 -3.726 1.042; C 2.790 -1.362 1.232; O 4.023 -1.204 1.229; O 1.926 -0.426 1.231; H 0.881 -4.157 0.323; H 1.844 -2.958 2.285; O 0.345 1.914 1.474; O -1.702 -0.070 1.653; O -1.360 1.737 -0.962; O -1.852 -0.956 -1.248; O 1.588 1.270 -1.213; H -0.862 -2.816 0.489; H 4.132 -3.191 1.042; H 0.261 2.775 0.993; H 1.243 1.897 1.840; H -2.127 -0.906 1.986; H -1.572 0.505 2.422; H -1.083 2.640 -0.679; H -1.260 1.726 -1.945; H -2.564 -0.317 -1.402; H -1.731 -1.451 -2.115; H 1.413 2.110 -1.693; H 2.382 0.856 -1.638; O -1.314 6.434 0.537; H -1.997 6.746 -0.078; H -0.682 7.169 0.592; O 1.044 -5.989 -1.808; H 1.546 -5.139 -1.814; H 1.378 -6.486 -2.570; O 3.661 -2.160 -3.676; H 3.030 -2.664 -3.104; H 3.230 -2.109 -4.543; O -0.151 4.039 -0.132; H 0.319 4.111 -0.989; H -0.558 4.916 0.063; O -2.828 -2.374 2.494; H -3.771 -2.292 2.705; H -2.791 -2.937 1.693; O 0.580 -0.691 -3.993; H 0.919 -0.964 -3.104; H 1.350 -0.690 -4.580; O -2.311 -3.435 -0.051; H -2.452 -2.578 -0.506; H -2.039 -4.053 -0.774; O -1.411 -4.866 -2.215; H -2.007 -5.522 -2.607; H -0.543 -5.332 -2.095; O 3.823 0.214 -2.306; H 3.755 -0.611 -2.849; H 4.294 0.849 -2.866; O -1.590 -2.367 -3.464; H -1.395 -3.270 -3.126; H -0.761 -2.008 -3.841; O 0.926 3.543 -2.642; H 0.302 2.999 -3.180; H 1.577 3.906 -3.260; O -0.787 1.657 -3.650; H -0.290 0.817 -3.829; H -1.450 1.735 -4.351"}], "run_times": ["a search by a learned potential (OrbMol-v2, with a cheap continuum), with single points and forces by B3LYP-D4 in C-PCM water in PySCF, 2 runs (39 to 40 atoms): 1,330 to 1,469 s each on 16 vCPUs (AMD EPYC, Intel Xeon).", "relaxation of the likeliest forms by B3LYP-D4 in C-PCM water, in PySCF, 2 runs (36 to 40 atoms): 2,030 to 2,794 s each on 16 vCPUs (AMD EPYC, Intel Xeon).", "a search by a learned potential (OrbMol-v2, with a cheap continuum), with single points by B3LYP-D4 in C-PCM water in PySCF (3 atoms): 18 s on 8 vCPUs (AMD EPYC).", "relaxation of the likeliest forms by B3LYP-D4 in C-PCM water, in PySCF (3 atoms): 17 s on 4 vCPUs (AMD EPYC).", "vibrations by B3LYP-D4 in C-PCM water, in PySCF (3 atoms): 5 s on 4 vCPUs (AMD EPYC).", "def2-TZVPD single points in PySCF, in four functionals in SMD water, and in ωB97M-V also in C-PCM and a vacuum (3 atoms): 11 s on 4 vCPUs (AMD EPYC).", "def2-TZVPD single points in PySCF, in four functionals in SMD water, and in ωB97M-V also in C-PCM and a vacuum, 3 runs (36 to 40 atoms): 928 to 1,060 s each on 16 vCPUs (AMD EPYC).", "def2-TZVPD single points in PySCF, in four functionals in SMD water, and in ωB97M-V also in C-PCM and a vacuum, 5 runs (27 to 34 atoms): 704 to 1,383 s each on 8 vCPUs (AMD EPYC).", "vibrations by B3LYP-D4 in C-PCM water, in PySCF, 4 runs (31 to 37 atoms): 1,282 to 2,651 s each on 32 vCPUs (AMD EPYC, Intel Xeon).", "a search for forms with more bound waters by a learned potential (OrbMol-v2, with a cheap continuum), with single points by B3LYP-D4 in C-PCM water in PySCF (40 atoms): 110 s on 16 vCPUs (Intel Xeon).", "a search of outer waters by a learned potential (OrbMol-v2, with a cheap continuum), 5 runs (66 to 76 atoms): 996 to 2,121 s each on 32 vCPUs (AMD EPYC, Intel Xeon).", "relaxation with outer waters by B3LYP-D4 in C-PCM water, in PySCF, 5 runs (66 to 76 atoms): 970 to 3,242 s each on 32 vCPUs (AMD EPYC, Intel Xeon).", "def2-TZVPD single points in PySCF, in three functionals in SMD water, 4 runs (69 to 76 atoms): 1,137 to 1,557 s each on 60 vCPUs (Intel Xeon).", "vibrations with outer waters by B3LYP-D4 in C-PCM water, in PySCF, 9 runs (66 to 70 atoms): 3,040 to 8,452 s each on 32 vCPUs (AMD EPYC, Intel Xeon).", "vibrations by B3LYP-D4 in C-PCM water, in PySCF, 2 runs (27 to 30 atoms): 1,150 to 1,564 s each on 16 vCPUs (AMD EPYC).", "a search for forms with more bound waters by a learned potential (OrbMol-v2, with a cheap continuum), with single points by B3LYP-D4 in C-PCM water in PySCF (33 atoms): 146 s on 8 vCPUs (AMD EPYC).", "def2-TZVPD single points in PySCF, in three functionals in SMD water (66 atoms): 1,283 s on 32 vCPUs (AMD EPYC)."]}